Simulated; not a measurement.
{"formula": "Er2Ni2Ga", "space_group": "Immm", "property": "Bader charges", "method": {"name": "r²SCAN, with Bader's analysis of the density", "program": "our DFT code", "known_error": "In our tests on ten compounds of lanthanides with 4f in the core, our DFT code's charge on the lanthanide was 0.03 to 0.08 e higher than VASP's, and no other element's differed by more."}, "notes": ["A Bader charge is not an oxidation state: in a salt it's usually smaller, and in an alloy it also counts how the atoms share the space.", "Our own script averages the atoms' charges, and gives any maximum of the density on a bond between two like atoms of a non-metal or metalloid to those atoms.", "Electrons between the atoms, as in an electride, count as an atom's unless the density has a maximum there.", "The remaining notes are on the crystal's structure and ground state.", "Er is calculated as trivalent, with its 4f electrons held in the core, so their moment and levels are left out. Its PAW file is pslibrary's, regenerated with an added f projector that was set by agreement with VASP."], "caution": "The crystal's structure or ground state is in some doubt; see the notes after the results.", "structure": {"cell": {"a": 4.144, "b": 5.274, "c": 8.083}, "sites": [["Er", "4i", 0, 0, 0.2984], ["Ni", "4g", 0, 0.2673, 0], ["Ga", "2b", 0, 0.5, 0.5]], "relaxed_in": "r²SCAN", "starting_structure": "a calculated one from the Open Quantum Materials Database"}, "values": {"mean_charges_e": {"Er": 1.42, "Ni": -1.05, "Ga": -0.73}, "mean_basin_volumes_Å3": {"Er": 16.3, "Ni": 17.9, "Ga": 20.0}}, "ground_state": {"method": "r²SCAN", "program": "our DFT code", "energy_above_hull_meV_per_atom": 0, "magnetic_order_without_4f_moments": "none"}, "notes_on_the_results": {"notes": ["The remaining notes are on the crystal's structure and ground state.", "Learned potentials relaxed some other structures of this formula and put them higher, and DFT didn't calculate them, so one may still be lower."]}, "run_times": {"this_property": ["Our DFT code, r²SCAN single point with Bader charges (5 atoms, 1,152 k-points): 27 s on 4 vCPUs (AMD EPYC)."]}}